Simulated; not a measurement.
{"formula": "PtO2", "space_group": "R-3m", "property": "effective masses", "method": {"name": "r²SCAN+rVV10 without spin–orbit coupling or phonons, as the bare bands' conductivity masses, averaged over each edge's carriers at 300 K", "program": "The DFT code and BoltzTraP2 26.3.1"}, "notes": ["A carrier's mass is the harmonic mean over directions.", "The distance to the next band is the least at one k-point, among the states within 0.1 eV of the edge.", "Spin–orbit coupling on its heavy atoms can change the masses markedly.", "Coordinates of k are in the reciprocal axes of the conventional cell.", "The remaining notes are on the crystal's structure and ground state.", "In our tests on compounds of Rh, Ir, Pd, Pt or Au with oxygen or a halogen, the gap in r²SCAN+rVV10 was typically 30 to 50% narrower than HSE06's, which may itself be too wide."], "caution": "Some of these results are doubtful; see the notes after them.", "values": {"electron_mass_mₑ": 0.98, "electron_masses_by_direction_mₑ": {"in the ab plane": 0.88, "along c": 1.3}, "electron_density_of_states_mass_mₑ": 3.4, "effective_density_of_conduction_states_at_300_K_per_cm3": 1.6e+20, "conduction_bottom_at": "near k = (0.34, 0, 0.03)", "distance_to_the_next_conduction_band_eV": 0.54, "hole_mass_mₑ": 4.2, "hole_masses_by_direction_mₑ": {"in the ab plane": 4.0, "along c": 4.8}, "hole_density_of_states_mass_mₑ": 9.0, "effective_density_of_valence_states_at_300_K_per_cm3": 6.8e+20, "valence_top_at": "near k = (0, 0.1, 0.01)", "distance_to_the_next_valence_band_eV": 0.01}, "structure": {"cell": {"a": 3.118, "c": 24.758}, "sites": [["Pt", "3a", 0, 0, 0], ["Pt", "3b", 0, 0, 0.5], ["O", "6c", 0, 0, 0.1291], ["O", "6c", 0, 0, 0.2955]], "relaxed_in": "r²SCAN+rVV10", "starting_structure": "a calculated one from the Alexandria database"}, "ground_state": {"method": "r²SCAN+rVV10", "program": "dft", "energy_above_hull_meV_per_atom": 74, "magnetic_order": "none"}, "notes_on_the_results": {"notes": ["The gap of these bands, 1.68 eV, is well under HSE06's with spin–orbit coupling, 3.10, so their edges may be other states than the real ones, or have other shapes.", "The remaining notes are on the crystal's structure and ground state.", "The crystal lies 74 meV per atom above another structure of this formula, a measured one (COD 1530633) in space group Pnnm."], "on_the_method": {"known_error": "We have no test on bands as narrow as its holes', whose masses depend strongly on the functional, and whose real carriers often hop as small polarons."}}, "run_times": {"this_property": ["r²SCAN+rVV10 single point with band energies, 6 runs (6 atoms, 169 k-points): from 5 s (bands at 1 k-point) to 13 s (bands at 320 k-points) on 4 vCPUs (AMD EPYC), summing to 59 s.", "BoltzTraP2, band interpolation and Boltzmann transport (6 atoms, 4 bands, 580 irreducible k-points): 9 s on 4 vCPUs (AMD EPYC).", "Together these used 4.5 vCPU-minutes."]}}